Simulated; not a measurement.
{"formula": "Ba2Rh3IrO12", "space_group": "R3m", "property": "Bader charges", "method": {"name": "r²SCAN, with Bader's analysis of the density", "program": "our DFT code", "known_error": "In our tests on over 100 crystals, our DFT code's and VASP's mean charges of an element differed by 0.01 e in the median, and by about 0.3 e at most, in perchlorates, where our DFT code's match a calculation with all the electrons."}, "notes": ["Sites are numbered by element in the order of the structure's list, and are given only where an element's atoms differ by 0.05 e or more.", "A Bader charge is not an oxidation state: in a salt it's usually smaller, and in an alloy it also counts how the atoms share the space.", "Our own script averages the atoms' charges, and gives any maximum of the density on a bond between two like atoms of a non-metal or metalloid to those atoms.", "Electrons between the atoms, as in an electride, count as an atom's unless the density has a maximum there.", "The values leave out spin–orbit coupling.", "The remaining notes are on the crystal's structure and ground state.", "Without a U, r²SCAN can turn an insulating oxide or halide with moments into a metal.", "The magnetic orders were compared without spin–orbit coupling, which is strong on Rh and Ir, and can change which is lowest.", "r²SCAN can give a metal moments that are too large, or that the real one lacks, and can choose the wrong order."], "caution": "The crystal's structure or ground state is in some doubt; see the notes after the results.", "values": {"mean_charges_e": {"Ba": 1.68, "Rh": 1.8, "Ir": 2.31, "O": -0.92}, "charges_of_unlike_sites_e": {"O1": -0.96, "O2": -0.98, "O3": -0.88, "O4": -0.88}, "mean_basin_volumes_Å3": {"Ba": 27.4, "Rh": 10.4, "Ir": 10.5, "O": 12.8}}, "structure": {"cell": {"a": 7.055, "c": 17.383}, "sites": [["Ba", "3a", 0, 0, 0], ["Ba", "3a", 0, 0, 0.25], ["Rh", "9b", 0.1655, 0.8345, 0.4924], ["Ir", "3a", 0, 0, 0.6614], ["O", "9b", 0.1313, 0.8687, 0.6025], ["O", "9b", 0.1313, 0.8687, 0.86], ["O", "9b", 0.1932, 0.8068, 0.134], ["O", "9b", 0.2007, 0.7993, 0.3846]], "relaxed_in": "r²SCAN", "starting_structure": "a calculated one from the Alexandria database"}, "ground_state": {"method": "r²SCAN", "program": "our DFT code", "energy_above_hull_meV_per_atom": 94, "magnetic_order": "ferrimagnetic", "kind_of_order_is_decided_in_this_method": false}, "notes_on_the_results": {"notes": ["The remaining notes are on the crystal's structure and ground state.", "The crystal's relaxation began in space group R-3m with 18 atoms in the primitive cell, and didn't keep that symmetry.", "The magnetic order is undecided, since the lowest states are too close to rank with confidence."]}, "run_times": {"this_property": ["Our DFT code, r²SCAN single point with Bader charges (36 atoms, 256 k-points, spin-polarised): 8.9 min on 16 vCPUs (Intel Xeon)."]}}